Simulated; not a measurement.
{"formula": "Nd4Re2O11", "space_group": "P4_2/n", "property": "electric field gradients and quadrupole couplings", "method": {"name": "r²SCAN", "program": "our DFT code", "known_error": "In our tests on 74 crystals, 83 quadrupole couplings of various elements lay typically 10% from the measured ones, and within 25% four times in five, though small ones can be far off."}, "notes": ["The gradients are for atoms at rest. Vzz is the tensor's principal value of largest size. A coupling is the size of eQVzz/h, for the isotope's tabulated quadrupole moment Q (Stone, IAEA, INDC(NDS)-0833, 2021). A site's number counts its element's sites in the structure's order. The gradients are calculated with harder PAW data than usual, which can change the gradients at elements other than Re by about a tenth.", "Spin–orbit coupling is left out, which can move the gradients at and beside Re. In our tests it moved some heavy elements' by next to nothing, and Bi's in Bi₂Se₃ by over half.", "Any hyperfine field from the 4f moments of Nd is left out.", "The remaining notes are on the crystal's structure and ground state.", "Nd is calculated as trivalent, with its 4f electrons held in the core, so their moment and levels are left out. Its PAW file is pslibrary's, regenerated with an added f projector that was set by agreement with VASP.", "The ground state's values with spin–orbit coupling are our DFT code's without it, plus the changes that VASP finds in r²SCAN, since our DFT code can't add it with our PAW files that hold 4f electrons in the core."], "caution": "Some of these results are doubtful; see the notes after them.", "values": {"sites": {"Nd1": {"Vzz_1e21_V_per_m2": null}, "Nd2": {"Vzz_1e21_V_per_m2": null}, "Re": {"Vzz_1e21_V_per_m2": 33.0, "asymmetry": 0.13, "Vzz_axis": "at 78° to its shortest bond (to O)", "isotope": "187Re", "quadrupole_coupling_size_MHz": 1547, "highest_NQR_line_MHz": 462}, "O1": {"Vzz_1e21_V_per_m2": -0.95, "asymmetry": 0.0, "isotope": "17O", "quadrupole_coupling_size_MHz": 0.589, "highest_NQR_line_MHz": 0.177}, "O2": {"Vzz_1e21_V_per_m2": -0.87, "asymmetry": 0.0, "isotope": "17O", "quadrupole_coupling_size_MHz": 0.54, "highest_NQR_line_MHz": 0.162}, "O3": {"Vzz_1e21_V_per_m2": -6.38, "asymmetry": 0.31, "isotope": "17O", "quadrupole_coupling_size_MHz": 3.95, "highest_NQR_line_MHz": 1.16}, "O4": {"Vzz_1e21_V_per_m2": 4.88, "asymmetry": 0.99, "isotope": "17O", "quadrupole_coupling_size_MHz": 3.02, "highest_NQR_line_MHz": 0.8}, "O5": {"Vzz_1e21_V_per_m2": -4.64, "asymmetry": 0.98, "isotope": "17O", "quadrupole_coupling_size_MHz": 2.87, "highest_NQR_line_MHz": 0.762}, "O6": {"Vzz_1e21_V_per_m2": -4.87, "asymmetry": 0.94, "isotope": "17O", "quadrupole_coupling_size_MHz": 3.01, "highest_NQR_line_MHz": 0.804}, "O7": {"Vzz_1e21_V_per_m2": 5.4, "asymmetry": 0.69, "isotope": "17O", "quadrupole_coupling_size_MHz": 3.34, "highest_NQR_line_MHz": 0.931}}}, "structure": {"origin_choice": 2, "cell": {"a": 12.723, "c": 5.618}, "sites": [["Nd", "8g", 0.1115, 0.694, 0.0696], ["Nd", "8g", 0.1175, 0.1847, 0.4985], ["Re", "8g", 0.0232, 0.5855, 0.5694], ["O", "2a", 0.25, 0.25, 0.25], ["O", "2b", 0.25, 0.25, 0.75], ["O", "8g", 0.0015, 0.0913, 0.1943], ["O", "8g", 0.0303, 0.3098, 0.2079], ["O", "8g", 0.0438, 0.8714, 0.2843], ["O", "8g", 0.0443, 0.3429, 0.691], ["O", "8g", 0.1472, 0.6966, 0.4897]], "relaxed_in": "r²SCAN", "starting_structure": "a measured one from the Crystallography Open Database"}, "ground_state": {"method": "r²SCAN", "program": "our DFT code", "energy_above_hull_meV_per_atom": 0, "magnetic_order_without_4f_moments": "none"}, "notes_on_the_results": {"notes": ["In 10²¹ V/m², Vzz comes out as +12.0 (asymmetry 0.75) at Nd1 and +7.96 (asymmetry 0.87) at Nd2. That isn't given as a value, since the 4f electrons are frozen as a round shell, which leaves out their own gradient.", "Among the atoms of Re, Vzz lies along 4 different directions.", "By Löwdin's projections, Re's d orbitals hold 4.87 electrons, and dxy + dx²−y² − (dxz + dyz)/2 − dz² is +0.29, with z along the axis of Vzz. These counts move charge from anions to cations, so they compare only between sites with like neighbours, and to about 0.03 electron. A positive imbalance makes Vzz more positive, but uneven p orbitals, which aren't counted, often outweigh it.", "Where the asymmetry is near 1, Vzz's sign and axis say little.", "The remaining notes are on the crystal's structure and ground state.", "At its size, the gap in r²SCAN is typically 20 to 40% too narrow, by our tests, and can be under half the real one."]}, "run_times": {"this_property": ["Our DFT code, r²SCAN single point with electric field gradients (68 atoms, 63 k-points, 800 eV cutoff): 63 s on 16 vCPUs (AMD EPYC).", "Our DFT code, r²SCAN single point (68 atoms, 63 k-points): 73 s on 16 vCPUs (Intel Xeon).", "Together these used 36 vCPU-minutes."]}}